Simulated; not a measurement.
{"formula": "SrCN2", "space_group": "Pnma", "property": "point defect", "of": {"defect": "interstitial N"}, "method": {"name": "DD-RSH-CAM supercell at one k-point, with the atoms held where r²SCAN left them after a search in PBEsol, and corrected for its size", "program": "VASP 6.6.1, with our DFT code for the band gap and the permittivities, and pydefect 0.10.1 for the correction"}, "notes": ["Charges from +1 to −3 were calculated, in a supercell of 64 atoms whose images lie 9.6 Å apart. There, at one mean-value k-point, away from Γ, VASP relaxed 16 defect structures with PBEsol, and then, with r²SCAN, the best at each charge that the defect held. A relaxation stops, often at its first step in the second functional, once it is predicted to gain under 4 meV more in the first or 8 meV in the second, and that gain is counted. One that runs out of steps may have up to 50 meV left. The size correction (after Kumagai and Oba) uses a static permittivity of 6.3 to 8.7 by axis.", "Each charge's spin was chosen at a k-point that splits degenerate levels, and in PBEsol unless another came close there, so a higher one may be the true one. Only its likeliest places were calculated, so a lower one may have been missed. Only the nearest neighbours are listed, so longer bonds may be left out.", "The remaining notes are on the crystal's structure and ground state.", "The gap in r²SCAN is typically 20 to 30% too narrow, by our tests."], "caution": "Some of these results are doubtful; see the notes after them.", "values": {"host_band_gap_eV": 6.4, "stable_charges": [1, 0, -1, -2, -3], "transition_levels": [{"charges": "+1/0", "above_valence_band_eV": 3.03, "below_conduction_band_eV": 3.37}, {"charges": "0/-1", "above_valence_band_eV": 3.93, "below_conduction_band_eV": 2.47}, {"charges": "-1/-2", "above_valence_band_eV": 4.93, "below_conduction_band_eV": 1.46}, {"charges": "-2/-3", "above_valence_band_eV": 5.45, "below_conduction_band_eV": 0.95}]}, "structure": {"cell": {"a": 12.448, "b": 3.966, "c": 5.401}, "sites": [["Sr", "4c", 0.1308, 0.25, 0.1131], ["C", "4c", 0.377, 0.25, 0.1143], ["N", "4c", 0.3274, 0.25, 0.9168], ["N", "4c", 0.4234, 0.25, 0.3151]], "relaxed_in": "r²SCAN", "starting_structure": "a calculated one from the Materials Project"}, "ground_state": {"method": "r²SCAN", "program": "our DFT code", "energy_above_hull_meV_per_atom": 0, "magnetic_order": "none"}, "notes_on_the_results": {"notes": ["VASP then ran DD-RSH-CAM on six of the defect's structures and on the perfect cell, with the atoms held. Those are the states that were stable in r²SCAN or might become so, and the hybrid hasn't tested any other charge. The valence-band top is the perfect cell's highest level, moved by r²SCAN's step from its k-point to the true top, and the gap of 6.4 eV is DD-RSH-CAM's by our DFT code. DD-RSH-CAM's share of exact exchange falls from 100% at short range to 33% at long range, which is the inverse of the crystal's electronic permittivity, and is half way between at 0.4 Å.", "As the Fermi level rises through the gap, the defect's charge goes from +1 to 0, then −1, then −2, then −3. (+1/0) lies 3.03 eV above the valence-band top and 3.37 eV below the conduction-band bottom. (0/−1) lies 3.93 eV above the valence-band top and 2.47 eV below the conduction-band bottom. (−1/−2) lies 4.93 eV above the valence-band top and 1.46 eV below the conduction-band bottom. (−2/−3) lies 5.45 eV above the valence-band top and 0.95 eV below the conduction-band bottom.", "Counting from the valence-band top, the study from r²SCAN's energies, in HSE06's gap of 4.8 eV, has (+1/0) at 1.96 eV; (0/−1) at 2.66 eV; (−1/−2) unsettled at 3.35 eV; (−2/−3) at 4.46 eV. That puts (+1/0) 2.87 eV, (0/−1) 2.17 eV and (−2/−3) 0.38 eV below HSE06's conduction-band bottom. That study's energy at a charge of −2 isn't plain r²SCAN's, whose self-interaction tends to spread a carrier. The trapped hole's energy is taken from its orbital, as calculated in the same structure without that carrier.", "At a charge of −3, it has 1 C at 1.37 Å. At a charge of −2, with one unpaired electron and 88% of the atoms' spin on two N, it has 1 C at 1.35 Å. At a charge of −1, it has 1 C at 1.37 Å. At a charge of 0, with one unpaired electron and 90% of the atoms' spin on two N, it has 1 N at 1.18 Å, and one C atom has moved 1.0 Å away from it. At a charge of +1, it has 1 N at 1.12 Å, and one C atom has moved 1.0 Å away from it.", "At a charge of +1, DD-RSH-CAM leaves a force of 3.1 eV/Å, net of any in the perfect cell, on an atom, so that state might gain up to some tenths of an eV by relaxing. With self-interaction taken out, the study in r²SCAN traps a hole 4.46 eV from the valence-band top, at a charge of −2. Methods can differ by half an eV or more on such a carrier, even on one structure.", "In the study in r²SCAN, the last electron at a charge of −3 is bound hardly more deeply, if at all, than one that traps itself in the perfect crystal, which gains 0.48 eV with its self-interaction avoided. So it may belong or pass to the host, and that charge may not be stable."], "on_the_method": {"known_error": "This sort of defect wasn't checked systematically, but donors' levels deeper than 0.1 eV were 0.4 eV from measured ones on average, and anion vacancies' 0.2 eV."}}, "run_times": {"this_property": ["Our DFT code, r²SCAN DFPT permittivity and Born charges with their ground state (16 atoms, 40 k-points, further k-points of its own for the field's response): 11 s on 16 vCPUs (AMD EPYC).", "Our DFT code, RPA@r²SCAN dielectric matrix at one q-point with its ground state (16 atoms, 4 k-points, 1,112 empty bands, 150 eV screening cutoff): 50 s on 16 vCPUs (Intel Xeon).", "Our DFT code, DD-RSH-CAM single point (16 atoms, 30 k-points): 90 s on 16 vCPUs (Intel Xeon).", "Our DFT code, DD-RSH-CAM's screened stand-in single point with band energies (16 atoms, 30 k-points, bands at 4 k-points): 71 s on 16 vCPUs (Intel Xeon).", "Our DFT code, r²SCAN single point (16 atoms, 40 k-points): 4 s on 4 vCPUs (Intel Xeon 6975P-C).", "Our DFT code, HSE06 single point with band energies (16 atoms, 30 k-points, bands at 4 k-points): 36 s on 16 vCPUs (AMD EPYC).", "Our DFT code, r²SCAN single point with band energies (16 atoms, 72 k-points, bands at 4 k-points): 8 s on 4 vCPUs (AMD EPYC 9R45).", "Our DFT code, r²SCAN DFPT Γ-point phonons, permittivity and Born charges with their ground state (16 atoms, 40 k-points, further k-points of its own for the field's response): 26 s on 16 vCPUs (AMD EPYC).", "pydefect, finite-size charge corrections, 32 runs: 2 to 5 s each on 4 vCPUs, summing to 83 s.", "Its runs, timed or not, include those on the perfect crystal, and the semilocal search for the defect's structures."]}}